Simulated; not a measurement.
{"formula": "DyPt4In", "space_group": "F-43m", "property": "optical response and colour of a metal", "method": {"name": "r²SCAN", "program": "our DFT code", "known_error": "In our tests on 21 metals, its reflectance near 633 nm missed the measured one by 4 percentage points in the median, but by 19 to 28 in copper, TiN and AuAl₂, and in an earlier test by 38 in VN."}, "notes": ["The spectrum is that of independent particles, without local fields or spin–orbit coupling. The free electrons' damping isn't calculated, but taken as 0.1 eV. The transitions between bands are smeared by 0.1 eV, and their lifetimes, which would smooth peaks and dips, are left out.", "A reflectance is a flat surface's at normal incidence, and the colour is that of its mirror reflection in daylight. They and ε are means over polarisations. The film is free-standing and has that mean ε, and the sunlight is AM1.5G. The sphere is far smaller than the wavelength, and a value for a range is a mean over photon energy. The dip is the lowest clear local minimum from 390 to 750 nm, and its place is only rough.", "The 4f electrons of Dy are held in the core, so every transition from or to them is missing.", "The lowest plasmon is taken as the first energy at which ε₁ rises through zero with an ε₂ under 2, or under 5 if that zero is sharp. The strongest peak of energy loss can lie far higher. Over 8 eV ε₁ often grazes zero, so the plasmon can be many eV wide, and another zero could have counted. Its energy hasn't been tested against measurement.", "The remaining notes are on the crystal's structure and ground state.", "Dy is calculated as trivalent, with its 4f electrons held in the core, so their moment and levels are left out. Its PAW file is pslibrary's, regenerated with an added f projector that was set by agreement with VASP.", "The ground state's values with spin–orbit coupling are our DFT code's without it, plus the changes that VASP finds in r²SCAN, since our DFT code can't add it with our PAW files that hold 4f electrons in the core."], "structure": {"cell": {"a": 7.579}, "sites": [["Dy", "4a", 0, 0, 0], ["Pt", "16e", 0.6246, 0.6246, 0.6246], ["In", "4c", 0.25, 0.25, 0.25]], "relaxed_in": "r²SCAN", "starting_structure": "a calculated one from the Materials Project"}, "values": {"unscreened_plasma_energy_of_free_electrons_eV": 3.72, "lowest_plasmon_eV": 13.12, "interband_onset_eV": null, "reflectance_percent": {"450 nm": 53, "550 nm": 60, "633 nm": 54, "650 nm": 54}, "permittivity_at_633_nm": {"ε1": 8.1, "ε2": 26}, "dip_in_reflectance": {"wavelength_nm": 700, "reflectance_percent": 52}, "interband_ε2": {"0.5 eV": 88, "0.75 eV": 34, "1 eV": 29, "1.25 eV": 26, "1.5 eV": 30, "2 eV": 27, "3 eV": 14, "5 eV": 7.3}, "colour_CIELAB": {"L*": 81, "a*": -6, "b*": 3, "C*": 7}, "sunlight_absorbed_by_an_opaque_piece_percent": 42, "daylight_through_a_10_nm_film_percent": 15, "absorption_of_a_small_sphere_in_water_um2_per_um3": {"400 to 700 nm": 12, "700 to 1350 nm": 4.6}, "mean_interband_ε2_from_800_to_2500_nm": 37}, "ground_state": {"method": "r²SCAN", "program": "our DFT code", "energy_above_hull_meV_per_atom": 65, "magnetic_order_without_4f_moments": "none"}, "notes_on_the_results": {"notes": ["The mean ε₁ first rises through zero at 0.39 eV, but with an ε₂ of 83 that is too damped to count as a plasmon. The lowest zero that is sharp, or has little loss, is the plasmon at 13.12 eV.", "Up to 8 eV, the mean ε₂ of the transitions between bands has local peaks of 91 at 0.5 eV and 31 at 2.2 eV. It is already over 1 at 0.3 eV, the lowest energy that is looked at, so no onset is given. A clear window, in which it stays under 1 just above the plasmon, is looked for only where the plasmon lies under 5 eV.", "The absorption of a small sphere of it in water has no strong, clear peak between 0.5 and 5 eV, but rises to 72 μm² per μm³ by 5 eV. The sphere's plasmon needs ε₁ near −3.5 and a small ε₂."]}, "run_times": {"this_property": ["Our DFT code, r²SCAN single point with independent-particle optics (6 atoms, 8×8×8 k-mesh, 58 empty bands): 1.8 min on 4 vCPUs (AMD EPYC)."]}}